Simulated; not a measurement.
{"formula": "MgGa5", "space_group": "Cm", "property": "optical response and colour of a metal", "method": {"name": "r²SCAN", "program": "dft", "known_error": "In our tests on 21 metals, its reflectance near 633 nm missed the measured one by 4 percentage points in the median, but by 19 to 28 in copper, TiN and AuAl₂, and in an earlier test by 38 in VN."}, "notes": ["The spectrum is that of independent particles, without local fields or spin–orbit coupling. The free electrons' damping isn't calculated, but taken as 0.1 eV. The transitions between bands are smeared by 0.1 eV, and their lifetimes, which would smooth peaks and dips, are left out.", "A reflectance is a flat surface's at normal incidence, and the colour is that of its mirror reflection in daylight. They and ε are means over polarisations. The film is free-standing and has that mean ε, and the sunlight is AM1.5G. The sphere is far smaller than the wavelength, and a value for a range is a mean over photon energy.", "The lowest plasmon is taken as the first energy at which ε₁ rises through zero with an ε₂ under 2, or under 5 if that zero is sharp. The strongest peak of energy loss can lie far higher. Over 8 eV ε₁ often grazes zero, so the plasmon can be many eV wide, and another zero could have counted. Its energy hasn't been tested against measurement."], "caution": "The crystal's structure or ground state is in some doubt; see the notes after the results.", "values": {"unscreened_plasma_energy_of_free_electrons_eV": 8.9, "least_unscreened_plasma_energy_over_polarisations_eV": 8.65, "polarisation_of_plasmon_and_onset": "none, as they are those of the mean ε", "lowest_plasmon_eV": 13.56, "interband_onset_eV": null, "reflectance_percent": {"450 nm": 90, "550 nm": 89, "633 nm": 88, "650 nm": 88}, "permittivity_at_633_nm": {"ε1": -50, "ε2": 27}, "interband_ε2": {"0.5 eV": 254, "0.75 eV": 141, "1 eV": 107, "1.25 eV": 61, "1.5 eV": 43, "2 eV": 24, "3 eV": 6.5, "5 eV": 1.3}, "plasmonic_quality_−ε1/ε2_at_633_nm": 1.8, "colour_CIELAB": {"L*": 96, "a*": 0, "b*": -1, "C*": 1}, "sunlight_absorbed_by_an_opaque_piece_percent": 11, "daylight_through_a_10_nm_film_percent": 9, "width_of_hyperbolic_range_eV": 0.0, "absorption_of_a_small_sphere_in_water_um2_per_um3": {"400 to 700 nm": 3.0, "700 to 1350 nm": 0.9}, "mean_interband_ε2_from_800_to_2500_nm": 107}, "structure": {"cell": {"a": 10.408, "b": 3.017, "c": 7.644, "beta": 114.84}, "sites": [["Mg", "2a", 0, 0, 0], ["Ga", "2a", 0.007, 0, 0.6038], ["Ga", "2a", 0.2899, 0, 0.6731], ["Ga", "2a", 0.3992, 0, 0.2632], ["Ga", "2a", 0.6891, 0, 0.3393], ["Ga", "2a", 0.712, 0, 0.9409]], "relaxed_in": "r²SCAN", "starting_structure": "a calculated one from the Alexandria database"}, "ground_state": {"method": "r²SCAN", "program": "dft", "energy_above_hull_meV_per_atom": 129, "magnetic_order": "none"}, "notes_on_the_results": {"notes": ["The free electrons' plasma energy is 8.90 eV (9.1 along b, 9.0 at 6° from a and 8.6 nearly perpendicular to the ab plane). With the transitions between bands, the lowest plasmon lies at 13.56 eV, where the mean ε₁ rises through zero and ε₂, with the free electrons' part, is 0.07.", "The mean ε₂ of the transitions between bands is already over 1 at 0.3 eV, the lowest energy that is looked at, so no onset is given. A clear window, in which it stays under 1 just above the plasmon, is looked for only where the plasmon lies under 5 eV.", "At 633 nm, depending on the polarisation, the reflectance runs from 83 to 91%, a contrast of 9 points by the unrounded values.", "The absorption of a small sphere of it in water has no strong, clear peak between 0.5 and 5 eV, but rises to 32 μm² per μm³ by 5 eV. The sphere's plasmon needs ε₁ near −3.5 and a small ε₂.", "The remaining notes are on the crystal's structure and ground state.", "Another structure of this formula, one from the Materials Project in space group C2/m, lies 22 meV per atom below the crystal."]}, "run_times": {"this_property": ["r²SCAN single point with independent-particle optics (6 atoms, 600 k-points, 73 bands, k·p interpolation between the k-points): 2.6 min on 4 vCPUs (Intel Xeon)."]}}